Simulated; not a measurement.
{"formula": "Sc4CuZn2Al", "space_group": "R-3m", "property": "plasma frequency and Fermi velocity", "method": {"name": "r²SCAN", "program": "Our DFT code and BoltzTraP2 26.3.1", "known_error": "In our tests on 28 metals, its plasma frequencies missed the measured ones by 13% in the median and were mostly too high, most of all in the magnets Fe and FeSn, at 1.7 and 2.6 times the measured."}, "notes": ["BoltzTraP2 interpolated the bands from 396 irreducible k-points. The sums over the Fermi surface are at 300 K, without spin–orbit coupling. The plasma frequency is Drude's, unscreened. All electrons are taken to have one mean free path λ, which isn't calculated. Correlations that make electrons heavier are left out."], "structure": {"cell": {"a": 4.702, "c": 22.961}, "sites": [["Sc", "6c", 0, 0, 0.1202], ["Sc", "6c", 0, 0, 0.371], ["Cu", "3a", 0, 0, 0], ["Zn", "6c", 0, 0, 0.2462], ["Al", "3b", 0, 0, 0.5]], "relaxed_in": "r²SCAN", "starting_structure": "a calculated one from the Alexandria database"}, "values": {"plasma_frequency_eV": 3.74, "rms_fermi_velocity_1e5_m_per_s": 4.01, "resistivity_times_mean_free_path_1e-16_ohm_m2": 15.0, "lowest_plasma_frequency_eV": 3.7, "highest_plasma_frequency_eV": 3.75, "resistivity_times_mean_free_path_along_best_axis_1e-16_ohm_m2": 14.8, "resistivity_times_mean_free_path_along_worst_axis_1e-16_ohm_m2": 15.3}, "ground_state": {"method": "r²SCAN", "program": "our DFT code", "energy_above_hull_meV_per_atom": 9, "magnetic_order": "none"}, "repeats": [{"of": "a sum over the Fermi surface", "report": ["Fermi surface at 300 K, on the structure that our DFT code relaxed, by BoltzTraP2 on VASP's bands in r²SCAN without spin–orbit coupling.", "The plasma frequency is 3.80 eV in the ab plane and 3.75 along c, with a root mean square of 3.78. The root-mean-square velocity is 4.09 × 10⁵ m/s. On its own k-mesh and at 300 K, this sum has 0.60 states per eV and atom at the Fermi level.", "With one mean free path for all electrons, the resistivity times that path is 14.6 × 10⁻¹⁶ Ω m² in the ab plane and 15.2 along c, with a harmonic mean of 14.8.", "Each run chooses its own uniform k-mesh, which here has 10,976 points, so part of any difference from another run may be the mesh's."], "run_times": {"this_calculation": ["BoltzTraP2, band interpolation and Boltzmann transport, 4 runs (8 atoms, 5 bands): from 4 s (58 irreducible k-points) to 8 s (1,030 irreducible k-points) on 4 vCPUs (AMD EPYC), summing to 22 s."]}}], "notes_on_the_results": {"notes": ["The plasma frequency is 3.75 eV in the ab plane and 3.70 along c, with a root mean square of 3.74. On their own k-mesh, these sums have 0.61 states per eV and atom at the Fermi level.", "The resistivity times λ is 14.8 × 10⁻¹⁶ Ω m² in the ab plane and 15.3 along c, with a harmonic mean of 15.0."]}, "run_times": {"this_property": ["Our DFT code, r²SCAN single point with band energies, 2 runs (8 atoms, 338 k-points): 12 s (bands at 58 k-points) and 17 s (bands at 144 k-points) on 4 vCPUs (AMD EPYC).", "Our DFT code, r²SCAN single point with band energies, 3 runs (8 atoms, 338 k-points): from 10 s (bands at 396 k-points) to 15 s (bands at 320 k-points) on 16 vCPUs (AMD EPYC), summing to 37 s.", "BoltzTraP2, band interpolation and Boltzmann transport, 3 runs (8 atoms, 5 bands): from 4 s (58 irreducible k-points) to 6 s (396 irreducible k-points) on 4 vCPUs (AMD EPYC), summing to 15 s.", "Together these used 13 vCPU-minutes."]}}